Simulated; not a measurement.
{"material": "amorphous SiO₂/largely crystalline HfO₂ with an oxide layer of 50% Al and 50% Ti, at 3.6×10¹⁴ cations/cm²", "family": "thinner and thicker dipole layers between amorphous silica and largely crystalline hafnia", "design": {"dopant": "Al", "codopant": "Ti", "share": 50, "cations": 4}, "added_cations_1e14_per_cm2": {"Al": 1.81, "Ti": 1.81}, "method": "Learned potentials made this structure. NEP89 quenched the two films, and PET-MAD relaxed them, and then, with every mass set to 25 u, melted the middle of the stack at 5000 K, held it at 3200 K for 4.5 ps, cooled it to 1400 K in 9 ps and then to 100 K, and relaxed it. r²SCAN at 500 eV (PAW, Γ point, dipole correction) then relaxed it for up to 12 steps, towards 0.12 eV/Å. Atoms tagged 0 stayed where the potentials put them, and those tagged 2 moved as one body. The undoped stacks' and crystalline oxides' values were calculated beforehand in the DFT code, with the same PAW files. A threshold shift is the vacuum step of a blank, which is the same stack with a layer of HfO₂, less this stack's. The blank's layer has as many cations as this one. What HSE06 adds to the blank is taken from a blank with eight. No cell was tested for whether bonds still join the silica to the hafnia.", "check_against_measurements": "At this dose the method failed its check. With La, Al and Y, mean shifts from the blank were 0.165 V off, where predicting no shift gives 0.166, though the three came out in the measured order. From the stack with no layer, which wasn't the check's zero, they were 0.05 V off. The measured values were interpolated or scaled from other doses, and the other elements and quantities are unchecked at this one. Measured with Al alone, in other stacks: +40 mV for each 10¹⁴/cm² (Suarez-Segovia et al., IEEE Electron Device Letters), and +0.12 V for 0.56 nm of its oxide (Zheng et al., IEEE Transactions on Electron Devices, 2022). Measured with Ti alone, in other stacks: about +0.25 V for 1 nm of its oxide (Maeng et al., Applied Physics Letters 96, 082905, 2010).", "limits": "There is no silicon channel, gate metal or fixed charge, and the layer was put at the interface by hand. The potentials have no explicit long-range electrostatics. PET-MAD's energies favour large dipoles more than r²SCAN's do, so it probably exaggerates differences between layers. The slab's free faces can set its gap. The melt's height is fixed by an assumed volume for each oxide, which the added thickness mostly repeats.", "note": "This is one small glass. Its step scatters from glass to glass by 0.6 to 1.2 V, depending on the layer, so only the mean of many is a prediction. A state's shares are as the DFT code divides it among the atoms, and another division would give other shares.", "zero_of_the_shifts": "The blank only adds HfO₂ to HfO₂, which should shift nothing, yet its vacuum step lies 0.21 ± 0.05 V from that of the stack with no layer, for an unknown cause. So the zero of these shifts is unsure by about that much, and those from the blank were mostly more negative than the measured ones.", "threshold_shift_of_all_cells_V": {"mean": 0.027, "standard_error": 0.071, "cells": 127, "mean_from_the_stack_with_no_layer": 0.244}, "r2SCAN": {"vacuum_step_hafnia_less_silica_eV": -0.949, "slab_gap_eV": 3.028, "highest_filled_state_shares": {"O": 0.95, "Si": 0.0, "Hf": 0.05, "Al": 0.0, "Ti": 0.0}, "lowest_empty_state_shares": {"O": 0.24, "Si": 0.0, "Hf": 0.06, "Al": 0.0, "Ti": 0.69}, "threshold_shift_V": -0.889, "largest_force_left_eV_per_angstrom": 0.056, "dopants": {"Al": {"effective_coordination_number": 3.9, "oxygen_bond_angstrom": 1.757, "share_of_its_oxygens_on_Si": 0.75, "share_of_its_oxygens_on_Hf": 0.38}, "Ti": {"effective_coordination_number": 4.37, "oxygen_bond_angstrom": 1.879, "share_of_its_oxygens_on_Si": 0.12, "share_of_its_oxygens_on_Hf": 0.88}}, "Si_O_Si_bridges": 41, "oxygens_on_one_Si": 14, "O_O_bonds": 0}, "structure_from_the_learned_potentials": {"cell_angstrom": [10.5, 10.5, 28.0], "elements": "O Si Si O O Si Si O O Si O O O O O O Si Si O O O O O Si O O O O O Si O O Si Si Si O O O O O Si O Si O O Si O Si O O O O O O Si Si Si O Si O Si O O O O O Si Si Si O O O O O O O Hf O O Hf Hf O Hf O Hf O O Hf O O O Hf O O Hf O Hf O O Hf O O O O Hf O O O Hf Hf O O O Hf O Hf O Hf O O O Hf O Hf O Hf O O O Hf O O Hf O O Hf O Hf O O O Hf O O Al O O O O O O Ti Al Ti O", "tags": "01110110100100100000110011110000010110001101001101000110001101001101100012212112121121211212222111121122221221122221211121122112121112212211212211111111111", "positions_angstrom": [[3.617, 1.126, 7.629], [0.927, 2.728, 10.355], [7.141, 0.365, 11.524], [8.176, 0.946, 10.475], [2.63, 7.328, 5.803], [5.826, 5.98, 12.503], [1.097, 2.309, 13.258], [6.095, 4.151, 6.04], [5.836, 7.232, 13.509], [1.507, 3.139, 6.425], [9.418, 0.23, 6.256], [1.951, 8.24, 10.309], [2.141, 4.634, 6.186], [0.182, 6.115, 6.248], [5.957, 3.145, 10.514], [10.441, 2.784, 6.093], [6.279, 2.517, 6.23], [1.749, 6.162, 6.579], [7.219, 9.412, 7.108], [8.988, 1.961, 8.179], [2.513, 2.213, 10.194], [1.918, 0.942, 12.913], [2.459, 2.173, 5.529], [8.832, 9.543, 7.209], [4.465, 5.114, 12.606], [4.605, 8.489, 11.384], [0.427, 6.39, 11.033], [8.677, 7.057, 12.848], [9.32, 8.074, 6.813], [2.61, 7.685, 8.898], [4.846, 8.746, 6.569], [6.202, 2.205, 7.829], [6.778, 5.261, 7.03], [8.654, 5.502, 12.616], [9.443, 6.507, 7.184], [0.192, 1.344, 9.971], [10.421, 1.845, 14.279], [1.699, 2.822, 8.02], [9.465, 6.393, 8.816], [7.808, 2.2, 5.778], [2.562, 7.396, 14.385], [6.018, 6.373, 10.937], [3.26, 8.761, 6.346], [8.83, 5.008, 11.081], [5.09, 1.649, 5.513], [9.194, 1.832, 6.554], [0.339, 4.11, 9.672], [1.0, 7.793, 11.594], [9.324, 9.931, 8.708], [7.076, 5.015, 13.005], [3.969, 6.852, 9.212], [2.619, 8.9, 7.824], [6.53, 4.688, 8.53], [10.435, 8.905, 12.068], [5.558, 2.109, 11.66], [3.077, 2.262, 8.656], [6.088, 8.315, 7.476], [6.265, 6.781, 6.985], [10.026, 5.47, 10.076], [0.589, 2.993, 11.91], [3.602, 1.123, 5.998], [4.499, 2.374, 12.824], [8.343, 5.433, 6.685], [1.749, 6.509, 8.186], [8.599, 9.405, 14.614], [1.749, 7.287, 13.008], [5.746, 3.326, 8.907], [9.306, 0.903, 9.35], [5.127, 7.522, 10.208], [5.972, 8.356, 9.108], [3.092, 10.142, 5.496], [4.138, 3.494, 8.756], [4.021, 1.867, 15.238], [0.328, 7.822, 20.481], [0.377, 9.574, 22.436], [6.548, 9.586, 18.74], [1.742, 9.572, 20.961], [6.868, 7.948, 16.702], [5.282, 10.373, 13.742], [6.991, 2.565, 20.979], [5.755, 7.629, 18.29], [5.58, 0.82, 20.491], [2.836, 6.013, 17.058], [1.827, 2.503, 18.877], [9.583, 4.316, 22.071], [7.469, 9.47, 12.165], [8.435, 9.57, 22.501], [7.801, 9.62, 16.343], [0.801, 1.725, 16.929], [8.103, 4.315, 20.692], [9.685, 2.55, 18.796], [6.991, 6.066, 20.979], [3.178, 9.57, 22.495], [8.437, 6.069, 22.501], [1.742, 2.571, 20.958], [1.903, 7.721, 15.895], [2.447, 9.316, 17.295], [4.646, 5.632, 17.681], [2.287, 0.087, 15.783], [6.994, 9.567, 20.975], [7.3, 4.712, 16.851], [1.21, 9.828, 18.68], [5.621, 2.565, 22.452], [5.576, 4.315, 20.493], [1.741, 6.072, 20.961], [2.857, 7.822, 20.677], [6.829, 6.097, 18.948], [8.106, 7.817, 20.688], [9.581, 7.818, 22.071], [6.052, 4.286, 18.284], [9.208, 0.348, 17.223], [5.577, 7.811, 20.492], [8.436, 2.565, 22.504], [9.583, 0.819, 22.07], [5.622, 6.064, 22.452], [6.052, 1.63, 14.607], [0.326, 4.321, 20.479], [2.91, 2.035, 17.027], [4.646, 2.742, 17.779], [3.764, 7.926, 17.794], [0.378, 2.571, 22.436], [0.571, 3.934, 18.152], [5.794, 3.651, 14.834], [4.324, 4.319, 22.073], [5.621, 9.568, 22.442], [7.822, 4.237, 15.076], [7.932, 2.23, 15.215], [2.86, 0.82, 20.675], [6.879, 2.471, 18.869], [4.325, 7.818, 22.073], [9.349, 4.728, 13.847], [3.255, 5.964, 14.895], [5.666, 0.938, 18.366], [2.856, 4.324, 20.677], [0.377, 6.069, 22.437], [3.267, 0.285, 14.106], [0.331, 0.825, 20.479], [4.326, 0.818, 22.072], [2.065, 3.37, 13.985], [9.798, 3.767, 16.381], [8.108, 0.818, 20.684], [3.88, 4.057, 14.11], [3.179, 2.571, 22.488], [3.179, 6.072, 22.492], [8.908, 8.743, 12.972], [6.316, 0.505, 16.349], [5.599, 0.618, 10.973], [3.556, 8.68, 14.073], [3.759, 0.305, 17.903], [1.46, 5.79, 18.51], [2.305, 4.039, 16.768], [9.738, 2.02, 15.913], [5.142, 8.722, 13.025], [10.464, 0.996, 18.548], [6.947, 1.704, 12.613]]}, "structure_after_r2SCAN": {"cell_angstrom": [10.5, 10.5, 28.0], "elements": "O Si Si O O Si Si O O Si O O O O O O Si Si O O O O O Si O O O O O Si O O Si Si Si O O O O O Si O Si O O Si O Si O O O O O O Si Si Si O Si O Si O O O O O Si Si Si O O O O O O O Hf O O Hf Hf O Hf O Hf O O Hf O O O Hf O O Hf O Hf O O Hf O O O O Hf O O O Hf Hf O O O Hf O Hf O Hf O O O Hf O Hf O Hf O O O Hf O O Hf O O Hf O Hf O O O Hf O O Al O O O O O O Ti Al Ti O", "tags": "01110110100100100000110011110000010110001101001101000110001101001101100012212112121121211212222111121122221221122221211121122112121112212211212211111111111", "positions_angstrom": [[3.617, 1.126, 7.629], [0.949, 2.688, 10.311], [7.22, 0.256, 11.458], [8.318, 0.944, 10.544], [2.63, 7.328, 5.803], [5.835, 5.786, 12.412], [1.092, 2.088, 13.156], [6.095, 4.151, 6.04], [5.826, 7.005, 13.457], [1.507, 3.139, 6.425], [9.418, 0.23, 6.256], [1.957, 8.208, 10.31], [2.141, 4.634, 6.186], [0.182, 6.115, 6.248], [5.976, 3.054, 10.491], [10.441, 2.784, 6.093], [6.279, 2.517, 6.23], [1.749, 6.162, 6.579], [7.219, 9.412, 7.108], [8.988, 1.961, 8.179], [2.544, 2.21, 10.195], [1.891, 0.72, 12.773], [2.459, 2.173, 5.529], [8.832, 9.543, 7.209], [4.508, 4.873, 12.491], [4.623, 8.407, 11.384], [0.452, 6.31, 10.99], [8.693, 6.93, 12.815], [9.32, 8.074, 6.813], [2.61, 7.685, 8.898], [4.846, 8.746, 6.569], [6.202, 2.205, 7.829], [6.778, 5.261, 7.03], [8.678, 5.381, 12.555], [9.443, 6.507, 7.184], [0.292, 1.289, 9.853], [10.408, 1.607, 14.153], [1.699, 2.822, 8.02], [9.465, 6.393, 8.816], [7.808, 2.2, 5.778], [2.614, 7.162, 14.312], [6.02, 6.286, 10.874], [3.26, 8.761, 6.346], [8.828, 4.94, 11.004], [5.09, 1.649, 5.513], [9.194, 1.832, 6.554], [0.349, 4.067, 9.642], [1.027, 7.694, 11.575], [9.324, 9.931, 8.708], [7.111, 4.857, 12.907], [3.969, 6.852, 9.212], [2.619, 8.9, 7.824], [6.53, 4.688, 8.53], [10.477, 8.792, 12.088], [5.569, 1.947, 11.569], [3.077, 2.262, 8.656], [6.088, 8.315, 7.476], [6.265, 6.781, 6.985], [10.032, 5.423, 10.032], [0.556, 2.863, 11.863], [3.602, 1.123, 5.998], [4.425, 2.13, 12.659], [8.343, 5.433, 6.685], [1.749, 6.509, 8.186], [8.612, 9.24, 14.572], [1.793, 7.113, 12.941], [5.746, 3.326, 8.907], [9.353, 0.9, 9.334], [5.147, 7.476, 10.188], [5.972, 8.356, 9.108], [3.092, 10.142, 5.496], [4.138, 3.494, 8.756], [4.079, 1.628, 15.094], [0.47, 7.493, 20.32], [0.518, 9.244, 22.275], [6.702, 9.273, 18.558], [1.884, 9.243, 20.8], [6.936, 7.607, 16.545], [5.315, 10.17, 13.647], [7.133, 2.236, 20.819], [5.847, 7.284, 18.136], [5.722, 0.491, 20.33], [2.928, 5.744, 16.945], [1.948, 2.204, 18.727], [9.725, 3.987, 21.911], [7.549, 9.355, 12.08], [8.577, 9.24, 22.34], [7.856, 9.314, 16.329], [0.871, 1.483, 16.794], [8.244, 3.986, 20.532], [9.807, 2.251, 18.688], [7.133, 5.737, 20.818], [3.32, 9.241, 22.335], [8.579, 5.74, 22.34], [1.884, 2.242, 20.798], [1.925, 7.451, 15.799], [2.556, 9.048, 17.121], [4.723, 5.336, 17.601], [2.348, -0.134, 15.638], [7.136, 9.238, 20.814], [7.334, 4.444, 16.684], [1.334, 9.519, 18.515], [5.763, 2.236, 22.291], [5.718, 3.986, 20.332], [1.883, 5.743, 20.8], [2.999, 7.493, 20.516], [6.954, 5.775, 18.793], [8.248, 7.488, 20.527], [9.723, 7.489, 21.91], [6.143, 3.968, 18.151], [9.293, 0.066, 17.131], [5.719, 7.482, 20.332], [8.578, 2.236, 22.344], [9.725, 0.49, 21.909], [5.764, 5.735, 22.291], [6.109, 1.355, 14.555], [0.468, 3.992, 20.319], [2.991, 1.757, 16.893], [4.757, 2.439, 17.617], [3.876, 7.646, 17.601], [0.52, 2.242, 22.276], [0.674, 3.638, 18.01], [5.837, 3.387, 14.664], [4.466, 3.99, 21.913], [5.762, 9.239, 22.282], [7.85, 3.985, 14.926], [7.969, 1.983, 15.136], [3.002, 0.49, 20.514], [6.989, 2.154, 18.705], [4.466, 7.489, 21.913], [9.392, 4.576, 13.752], [3.311, 5.721, 14.773], [5.748, 0.631, 18.231], [2.997, 3.995, 20.516], [0.519, 5.74, 22.277], [3.282, 0.096, 13.941], [0.472, 0.496, 20.318], [4.468, 0.489, 21.911], [2.093, 3.096, 13.91], [9.861, 3.494, 16.278], [8.25, 0.489, 20.524], [3.918, 3.787, 13.983], [3.321, 2.242, 22.327], [3.321, 5.743, 22.332], [8.936, 8.613, 12.933], [6.387, 0.197, 16.248], [5.715, 0.494, 10.819], [3.599, 8.465, 14.046], [3.854, 0.023, 17.749], [1.576, 5.49, 18.396], [2.409, 3.768, 16.634], [9.778, 1.755, 15.812], [5.161, 8.514, 13.024], [10.571, 0.696, 18.41], [6.932, 1.558, 12.563]]}, "run_times": ["melt and quench of 2 cells with the learned potential PET-MAD, 64 runs (155 atoms): 1,878 to 4,129 s each on 4 vCPUs (AMD EPYC, Intel Xeon).", "r²SCAN relaxation, 128 runs (155 atoms): 105 to 705 s each on 16 vCPUs (AMD EPYC, Intel Xeon).", "HSE06 single point, 4 runs (155 atoms): 358 to 824 s each on 16 vCPUs (AMD EPYC, Intel Xeon)."]}